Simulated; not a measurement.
{"formula": "SrPd3Ge", "space_group": "Imma", "property": "electric field gradients and quadrupole couplings", "method": {"name": "r²SCAN", "program": "our DFT code", "known_error": "In our tests on 74 crystals, 83 quadrupole couplings of various elements lay typically 10% from the measured ones, and within 25% four times in five, though small ones can be far off."}, "notes": ["The gradients are for atoms at rest. Vzz is the tensor's principal value of largest size. A coupling is the size of eQVzz/h, for the isotope's tabulated quadrupole moment Q (Stone, IAEA, INDC(NDS)-0833, 2021). A site's number counts its element's sites in the structure's order."], "caution": "Some of these results are doubtful; see the notes after them.", "values": {"sites": {"Sr": {"Vzz_1e21_V_per_m2": 1.3, "asymmetry": 0.16, "isotope": "87Sr", "quadrupole_coupling_size_MHz": 9.58, "highest_NQR_line_MHz": 1.59}, "Pd1": {"Vzz_1e21_V_per_m2": -8.1, "asymmetry": 0.07, "isotope": "105Pd", "quadrupole_coupling_size_MHz": 129, "highest_NQR_line_MHz": 38.8}, "Pd2": {"Vzz_1e21_V_per_m2": -9.32, "asymmetry": 0.29, "isotope": "105Pd", "quadrupole_coupling_size_MHz": 149, "highest_NQR_line_MHz": 43.9}, "Ge": {"Vzz_1e21_V_per_m2": -12.1, "asymmetry": 0.06, "Vzz_axis": "at 41° to its shortest bond (to Pd)", "isotope": "73Ge", "quadrupole_coupling_size_MHz": 57.1, "highest_NQR_line_MHz": 9.52}}}, "structure": {"cell": {"a": 5.638, "b": 9.077, "c": 8.122}, "sites": [["Sr", "4e", 0, 0.25, 0.4595], ["Pd", "4e", 0, 0.25, 0.8753], ["Pd", "8g", 0.25, 0.519, 0.25], ["Ge", "4a", 0, 0, 0]], "relaxed_in": "r²SCAN", "starting_structure": "a calculated one from the Alexandria database"}, "ground_state": {"method": "r²SCAN", "program": "our DFT code", "energy_above_hull_meV_per_atom": 54, "magnetic_order": "none"}, "notes_on_the_results": {"notes": ["Among the atoms of Ge, Vzz lies along 2 different directions.", "By Löwdin's projections, Ge's p orbital along the axis of Vzz holds 1.10 electrons, and the two across it 0.93 each on average. These counts move charge from anions to cations, so they compare only between sites with like neighbours, and to about 0.03 electron. In our tests an imbalance of under 0.2 electron followed the gradient poorly.", "The gradient at Pd1 and Pd2 is what is left of large parts that cancel. In our repeats of gradients over 0.3 × 10²¹ V/m² that passed our other checks, our DFT code's and VASP's sizes differed by over a quarter at 3 of 36 sites of Pd and 12 of 55 of Pt.", "At Sr, Pd1 and Pd2, a coarser mesh of k-points may change the gradient by up to a quarter, or by 0.04 × 10²¹ V/m² where it is small.", "The remaining notes are on the crystal's structure and ground state.", "The crystal lies 54 meV per atom above another structure of this formula, one built by analogy with a form of SrPd₃P, in space group I4_1md."]}, "run_times": {"this_property": ["Our DFT code, r²SCAN single point with electric field gradients, 2 runs (10 atoms): 15 s (1,008 k-points) and 25 s (2,025 k-points) on 16 vCPUs (AMD EPYC).", "Our DFT code, r²SCAN single point (10 atoms, 500 k-points): 43 s on 4 vCPUs (AMD EPYC).", "Together these used 14 vCPU-minutes."]}}